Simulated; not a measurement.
{"formula": "YMg3Pt2", "space_group": "Pmc2_1", "property": "optical response and colour of a metal", "method": {"name": "r²SCAN", "program": "dft", "known_error": "In our tests on 21 metals, its reflectance near 633 nm missed the measured one by 4 percentage points in the median, but by 19 to 28 in copper, TiN and AuAl₂, and in an earlier test by 38 in VN."}, "notes": ["The spectrum is that of independent particles, without local fields or spin–orbit coupling. The free electrons' damping isn't calculated, but taken as 0.1 eV. The transitions between bands are smeared by 0.1 eV, and their lifetimes, which would smooth peaks and dips, are left out.", "A reflectance is a flat surface's at normal incidence, and the colour is that of its mirror reflection in daylight. They and ε are means over polarisations. The film is free-standing and has that mean ε, and the sunlight is AM1.5G. The sphere is far smaller than the wavelength, and a value for a range is a mean over photon energy.", "The lowest plasmon is taken as the first energy at which ε₁ rises through zero with an ε₂ under 2, or under 5 if that zero is sharp. The strongest peak of energy loss can lie far higher. Over 8 eV ε₁ often grazes zero, so the plasmon can be many eV wide, and another zero could have counted. Its energy hasn't been tested against measurement."], "structure": {"cell": {"a": 4.094, "b": 8.313, "c": 6.998}, "sites": [["Y", "2a", 0, 0.0879, 0], ["Mg", "2a", 0, 0.3196, 0.3933], ["Mg", "2b", 0.5, 0.2018, 0.6689], ["Mg", "2b", 0.5, 0.4242, 0.0682], ["Pt", "2a", 0, 0.3805, 0.7748], ["Pt", "2b", 0.5, 0.1157, 0.2934]], "relaxed_in": "r²SCAN", "starting_structure": "a guess, made by putting other elements into another crystal's structure, and relaxing or resizing it with learned potentials"}, "values": {"unscreened_plasma_energy_of_free_electrons_eV": 4.19, "least_unscreened_plasma_energy_over_polarisations_eV": 3.38, "polarisation_of_plasmon_and_onset": "along a", "lowest_plasmon_eV": 11.71, "interband_onset_eV": null, "reflectance_percent": {"450 nm": 56, "550 nm": 62, "633 nm": 63, "650 nm": 64}, "permittivity_at_633_nm": {"ε1": -8.4, "ε2": 18}, "interband_ε2": {"0.5 eV": 72, "0.75 eV": 44, "1 eV": 36, "1.25 eV": 29, "1.5 eV": 26, "2 eV": 18, "3 eV": 8.5, "5 eV": 5.0}, "plasmonic_quality_−ε1/ε2_at_633_nm": 0.47, "colour_CIELAB": {"L*": 83, "a*": -2, "b*": 6, "C*": 6}, "sunlight_absorbed_by_an_opaque_piece_percent": 35, "daylight_through_a_10_nm_film_percent": 27, "width_of_hyperbolic_range_eV": 0.0, "absorption_of_a_small_sphere_in_water_um2_per_um3": {"400 to 700 nm": 22, "700 to 1350 nm": 4.8}, "mean_interband_ε2_from_800_to_2500_nm": 39}, "ground_state": {"method": "r²SCAN", "program": "dft", "energy_above_hull_meV_per_atom": 1, "magnetic_order": "none"}, "notes_on_the_results": {"notes": ["The free electrons' plasma energy is 4.19 eV (4.9 along a, 3.4 along b and 4.1 along c). The plasmon is given for light polarised along a, where the crystal conducts best. With the transitions between bands, the lowest plasmon lies at 11.71 eV, where that polarisation's ε₁ rises through zero and ε₂, with the free electrons' part, is 1.3.", "For light polarised along a, the ε₂ of the transitions between bands is already over 1 at 0.3 eV, the lowest energy that is looked at, so no onset is given. A clear window, in which it stays under 1 just above the plasmon, is looked for only where the plasmon lies under 5 eV.", "The absorption of a small sphere of it in water has no strong, clear peak between 0.5 and 5 eV, but rises to 105 μm² per μm³ by 5 eV. The sphere's plasmon needs ε₁ near −3.5 and a small ε₂."]}, "run_times": {"this_property": ["r²SCAN single point with independent-particle optics (12 atoms, 270 k-points, 135-point k-mesh for the optics, 179 bands, k·p interpolation between the k-points): 2.8 min on 4 vCPUs (AMD EPYC)."]}}